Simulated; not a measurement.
{"formula": "Sc3Rh2In", "space_group": "P4/mmm", "property": "relaxed structure and formation energy", "method": {"name": "r²SCAN", "program": "dft", "known_error": "On alloys and other crystals with few anions or none in our tests, it missed measured formation enthalpies by 0.05 eV per atom and volumes by 1.5% on average. Its competing phases and elements may have used any of our builds. Put on one zero, their energies agreed within 0.13 meV per atom in nine of ten, but about one magnetic run in fifty ended in another state."}, "notes": ["A learned potential took the relaxation's first steps, and DFT finished it. No distortion of lower symmetry was looked for, except any that an order of spins or orbitals brings, so the crystal may be unstable against one.", "The hull is built from a list of measured and predicted phases of these elements, in the same method. Most of those were relaxed by a learned potential and then loosely by DFT, which in a few left the potential's cell as it was.", "In our tests the cohesive energies of 22 transition metals missed by 0.4 eV per atom on average, and a compound carries its elements' errors in proportion.", "The states at the Fermi level are averaged over about 0.1 eV.", "A label such as Sc1 counts that element's sites, in the structure's order.", "The formation energy is relative to hcp Sc (ferromagnetic in r²SCAN, unlike the real metal; the moments lower that metal by about 40 meV per Sc atom), fcc Rh and tetragonal In.", "Our list of phases has no other structure of this formula, so none was compared."], "values": {"formation_energy_eV_per_atom": -0.883, "energy_above_hull_meV_per_atom": 20, "cohesive_energy_eV_per_atom": 5.11, "band_gap_eV": 0.0, "states_at_fermi_level_per_eV_per_atom": 0.44, "unenhanced_sommerfeld_coefficient_mJ_per_K2_per_mol_of_atoms": 1.03, "density_g_per_cm3": 6.77, "volume_Å3_per_atom": 18.62, "magnetic_order": "none", "dimensions_of_bonding": 3, "is_polar": false, "nearest_neighbours_Å": {"Sc–Rh": 2.76, "In–In": 3.17}, "neighbours": {"Sc1": "8 Rh at 2.80 Å and 6 Sc (4 at 3.17 and 2 at 3.28 Å)", "Sc2": "4 Rh at 2.76 Å, 5 Sc (4 at 3.17 and 1 at 3.28 Å) and 4 In at 3.19 Å", "Rh": "8 Sc (4 at 2.76 and 4 at 2.80 Å) and 4 Rh at 3.17 Å", "In": "4 In at 3.17 Å and 8 Sc at 3.19 Å [cuboctahedron]"}, "shortest_distances_of_other_pairs_Å": {"Rh–In": 3.87}, "lowest_mixture_of_other_formulas": [{"formula": "ScRh", "space_group": "Pm-3m", "share_of_atoms": 0.545, "formation_energy_eV_per_atom": -1.075, "structure_is_from": "the Materials Project"}, {"formula": "Sc11Rh4In9", "space_group": "Cmmm", "share_of_atoms": 0.364, "formation_energy_eV_per_atom": -0.753, "structure_is_from": "Alexandria"}, {"formula": "Sc2In", "space_group": "P6_3/mmc", "share_of_atoms": 0.091, "formation_energy_eV_per_atom": -0.477, "structure_is_from": "the Materials Project"}], "energy_above_that_mixture_meV_per_atom": 20}, "structure": {"cell": {"a": 3.175, "c": 11.083}, "sites": [["Sc", "1a", 0, 0, 0], ["Sc", "2g", 0, 0, 0.2961], ["Rh", "2h", 0.5, 0.5, 0.151], ["In", "1d", 0.5, 0.5, 0.5]], "relaxed_in": "r²SCAN", "before_relaxation": {"source": "a calculated one from the Alexandria database", "space_group": "P4/mmm", "cell": {"a": 3.168, "c": 11.291}, "sites": [["Sc", "1a", 0, 0, 0], ["Sc", "2g", 0, 0, 0.2961], ["Rh", "2h", 0.5, 0.5, 0.151], ["In", "1d", 0.5, 0.5, 0.5]]}}, "notes_on_the_results": {"notes": ["No lower state came from starting with parallel or opposed spins."]}, "run_times": {"relaxation_and_ground_state": ["The learned potential PET-MAD, first guess at the structure, which DFT may not use (6 atoms): 14 s on 4 vCPUs (AMD EPYC).", "r²SCAN single point, 11 runs: from 7 s (6 atoms, 288 k-points, light settings) to 26 s (12 atoms, 144 k-points, spin-polarised, light settings) on 4 vCPUs (AMD EPYC), summing to 2.6 min.", "r²SCAN relaxation (6 atoms, 324 k-points, 9 steps): 24 s on 4 vCPUs (AMD EPYC).", "r²SCAN single point with band energies (6 atoms, 392 k-points, bands at 196 k-points): 18 s on 4 vCPUs (AMD EPYC).", "Together these used 14 vCPU-minutes."]}}